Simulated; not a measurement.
{"formula": "Pb4ScSb3O13", "space_group": "R3m", "property": "orbital make-up of the electronic states", "method": {"name": "r²SCAN, with Löwdin's projections of the states", "program": "our DFT code", "known_error": "In our tests on 61 crystals, our DFT code and VASP agreed within 0.05 eV on a centre and 1 point on a share nine times in ten, but another choice of orbitals often changes a share by 10 to 60% of itself, and typically moves a centre by 0.1 eV, or by 0.3 for an early metal's d and 0.7 for a metal's p."}, "notes": ["Our DFT code projects the states on free atoms' orbitals, made orthogonal by Löwdin's method, and our own script averages over energy, so counts and shares are approximate.", "A shell's centre is the mean energy of the middle 80% of its filled states, over all its element's atoms, and its marks are the means around their 10% and 90% points. Its count includes its share of the bonds, so a formally empty shell has one too.", "What a shell has below the lowest energy that is counted, as in the 2s bands of N, O and F, is left out, so its count can be short.", "Energies are from the valence-band top, and states are counted down to −12 eV, or −17 for Pb 6s and Sb 5s. A shell may have gaps between its marks, so its centre is a mean and needn't be a level. Weight in a distant band can pull a mark far out, and the centre too.", "The shares of the highest filled and the lowest empty state are means over any states that are degenerate with them. Those within 0.3 eV can differ, since a flatter band nearby can outweigh that state.", "The rest of the states lies in shells that aren't named, such as most elements' outer s, or in no orbital, as between the atoms. Most metals' empty p shells aren't projected on, so their neighbours' counts and shares take in part of that weight.", "The d shell of Sc is wide enough to take in part of the neighbours' states, so its weight in the filled states can be too high.", "These states are calculated without spin–orbit coupling, which would split Pb 6p and Sb 5p.", "The remaining notes are on the crystal's structure and ground state.", "The gap in r²SCAN is typically 20 to 30% too narrow, by our tests.", "With spin–orbit coupling a gap in r²SCAN is usually too narrow, so it needn't be nearer the real one than the gap without."], "values": {"filled_shells": {"Pb 6s": {"electrons_per_atom": 1.8, "centre_eV": -5.43, "lower_mark_eV": -7.6, "upper_mark_eV": -0.3}, "Pb 6p": {"electrons_per_atom": 1.0, "centre_eV": -2.96, "lower_mark_eV": -5.4, "upper_mark_eV": -1.1}, "Sc 3d": {"electrons_per_atom": 1.1, "centre_eV": -2.64, "lower_mark_eV": -5.4, "upper_mark_eV": -0.7}, "Sb 5s": {"electrons_per_atom": 0.7, "centre_eV": -8.23, "lower_mark_eV": -9.2, "upper_mark_eV": -5.2}, "Sb 5p": {"electrons_per_atom": 1.1, "centre_eV": -4.83, "lower_mark_eV": -6.8, "upper_mark_eV": -2.9}, "O 2p": {"electrons_per_atom": 5.0, "centre_eV": -2.47, "lower_mark_eV": -5.9, "upper_mark_eV": -0.7}}, "shares_within_0.3_eV_of_the_valence_band_top_percent": {"O 2p": 71, "Pb 6s": 22, "Pb 6p": 3, "Sc 3d": 1, "the rest": 2}, "shares_within_0.3_eV_of_the_conduction_band_bottom_percent": {"Pb 6p": 67, "O 2p": 8, "Pb 6s": 5, "Sb 5s": 3, "Sb 5p": 2, "the rest": 16}, "shares_of_the_highest_filled_state_percent": {"O 2p": 72, "Pb 6s": 23, "Pb 6p": 3, "the rest": 2}, "shares_of_the_lowest_empty_state_percent": {"Pb 6p": 69, "O 2p": 5, "Pb 6s": 3, "Sb 5s": 3, "Sb 5p": 2, "the rest": 17}}, "structure": {"cell": {"a": 7.489, "c": 18.316}, "sites": [["Pb", "3a", 0, 0, 0], ["Pb", "9b", 0.166, 0.834, 0.8361], ["Sc", "3a", 0, 0, 0.5021], ["Sb", "9b", 0.1662, 0.8338, 0.336], ["O", "3a", 0, 0, 0.1246], ["O", "9b", 0.1317, 0.8683, 0.6902], ["O", "9b", 0.1353, 0.8647, 0.4398], ["O", "9b", 0.1951, 0.8049, 0.2313], ["O", "9b", 0.2026, 0.7974, 0.9828]], "relaxed_in": "r²SCAN", "starting_structure": "a calculated one from the Materials Project"}, "ground_state": {"method": "r²SCAN", "program": "our DFT code", "energy_above_hull_meV_per_atom": 0, "magnetic_order": "none"}, "run_times": {"this_property": ["Our DFT code, r²SCAN single point with density of states (21 atoms, 4×4×4 k-mesh, 9×9×9 k-mesh for the density of states): 44 s on 16 vCPUs (Intel Xeon)."]}}